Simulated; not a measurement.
{"formula": "FePd2O6", "space_group": "P-31m", "property": "one free layer's structure and bands, and the energy to peel it off the crystal", "method": {"name": "r²SCAN+rVV10, with HSE06 for the gap that is marked so", "program": "dft", "known_error": "Layers with moments or a Hubbard U are all but untested against measurement, and in our tests of r²SCAN+rVV10 on others its exfoliation energies lay within the wide scatter of measurements for three crystals and 35% under the one measurement for a fourth, the gaps of 11 monolayers were on average a fifth narrower than tunnelling spectra give on a substrate (which itself narrows them), and the ionisation energies of three dichalcogenides were within 0.15 eV of the usual values on a substrate, so that with the narrow gaps their affinities came out 0.4 to 0.6 eV too large, while wide-gap BN's ionisation energy was 1.5 eV too small. Those tests were all without HSE06."}, "notes": ["The gap is called direct or indirect in the zone of the layer's magnetic cell.", "X lies along the layer's a, and Y along its b.", "The layer's values leave out spin–orbit coupling.", "The free layer keeps the order of spins that it has within the crystal, and no other was tried.", "The crystal's spins or orbitals distort it. The bulk structure given here averages that out, but the layer keeps it, and its strain and contacts are counted from the distorted crystal.", "The shortest contact between the crystal's layers is O–O.", "The layer was relaxed with about 14 Å of vacuum between its images, keeping its symmetry, and wasn't tested for distortions or unstable vibrations. Its cell is converged to about 0.3% by its stress, with any steps made between relaxations in fixed cells.", "The space group and the ground state are the bulk crystal's, as are the sizes of the errors in the later notes, though their warnings about the method hold for the layer too.", "The remaining notes are on the crystal's structure and ground state.", "Without a U, the gap in r²SCAN+rVV10 of a compound with moments on an open d shell can be several times too narrow.", "r²SCAN+rVV10 can choose the wrong magnetic order, or give one to a crystal that really has none."], "caution": "Some of these results are doubtful; see the notes after them.", "structure": {"free_layer": {"layer_group_in_its_standard_setting": "c2/m11", "cell": {"a": 5.253, "b": 8.901, "gamma": 90.0}, "columns": ["element", "x", "y", "height_Å", "moment_within_its_sphere_μB"], "atoms": [["Fe", 0.0, 0.0, 0.0, 3.17], ["Fe", 0.5, 0.5, 0.0, -3.17], ["Pd", 0.0, 0.3346, 0.0, 0.02], ["Pd", 0.0, 0.6654, 0.0, 0.02], ["Pd", 0.5, 0.1654, 0.0, -0.02], ["Pd", 0.5, 0.8346, 0.0, -0.02], ["O", 0.3432, 0.0, -1.013, 0.18], ["O", 0.8432, 0.5, -1.013, -0.18], ["O", 0.3373, 0.3429, -0.94, -0.04], ["O", 0.3373, 0.6571, -0.94, -0.04], ["O", 0.8373, 0.1571, -0.94, 0.04], ["O", 0.8373, 0.8429, -0.94, 0.04], ["O", 0.1627, 0.1571, 0.94, 0.04], ["O", 0.1627, 0.8429, 0.94, 0.04], ["O", 0.6627, 0.3429, 0.94, -0.04], ["O", 0.6627, 0.6571, 0.94, -0.04], ["O", 0.1568, 0.5, 1.013, -0.18], ["O", 0.6568, 0.0, 1.013, 0.18]], "relaxed_in": "r²SCAN+rVV10"}, "bulk_crystal": {"cell": {"a": 5.211, "c": 4.246}, "sites": [["Fe", "1a", 0, 0, 0], ["Pd", "2c", "1/3", "2/3", 0], ["O", "6k", 0.3254, 0, 0.2256]], "relaxed_in": "r²SCAN+rVV10", "starting_structure": "a calculated one from the Alexandria database"}}, "values": {"exfoliation_energy_meV_per_Å2": 23.8, "exfoliation_energy_meV_per_atom": 62, "exfoliation_energy_from_a_better_stacking_meV_per_Å2": 24.8, "layer_band_gap_eV": 0.72, "layer_gap_is_direct": null, "layer_least_direct_gap_eV": 0.74, "layer_least_direct_gap_at": "a point 0.4 of the way from Γ to X", "layer_band_gap_hse06_eV": 1.94, "layer_ionisation_energy_eV": 7.54, "layer_electron_affinity_eV": 6.83, "layer_magnetic_order": "antiferromagnetic", "layer_thickness_between_outermost_nuclei_Å": 2.03, "layer_strain_when_freed_percent": -0.3, "layer_spacing_in_the_crystal_Å": 4.24, "shortest_contact_between_layers_Å": 2.83}, "ground_state": {"method": "r²SCAN+rVV10", "program": "dft", "energy_above_hull_meV_per_atom": 122, "magnetic_order": "antiferromagnetic"}, "notes_on_the_results": {"notes": ["By an estimate from runs of rigid layers, the crystal would gain 1.0 meV/Å² by sliding its layers to another stacking.", "The layer's gap comes out indirect, with its valence top at Y and its conduction bottom at a point 0.4 of the way from Γ to X, but by under 0.1 eV, too little for the method to settle.", "In HSE06, by the DFT code, at the same positions and without spin–orbit coupling, the layer's gap is 1.94 eV. That is from a start with the d or f orbitals filled another way. From the usual start a spin shrank or turned over, and the run ended 35 meV per atom higher, with no atom moved. The crystal's gap in HSE06 is 1.32 eV.", "The cell given is the layer's magnetic one, with 2 times the area of its chemical cell.", "The remaining notes are on the crystal's structure and ground state.", "In its magnetic order, a distortion strains the crystal by up to 1.8% and shifts atoms by up to 0.07 Å, which is averaged out in the structure that is given."]}, "run_times": {"this_property": ["r²SCAN+rVV10 single point, 9 runs (18 atoms, spin-polarised): from 14 s to 29 s (both of those: 216 k-points) on 16 vCPUs, summing to 2.7 min.", "r²SCAN+rVV10 relaxation in a fixed cell, 4 runs (18 atoms, 24 k-points, spin-polarised, cell with vacuum): from 19 s (5 steps) to 23 s (6 steps) on 16 vCPUs (AMD EPYC), summing to 83 s.", "r²SCAN+rVV10 single point with band energies, 2 runs (18 atoms, 24 k-points, spin-polarised, cell with vacuum): 30 s (bands at 39 k-points) and 46 s (bands at 67 k-points) on 16 vCPUs (AMD EPYC).", "HSE06 single point with band energies, 2 runs (18 atoms, 18 k-points, bands at 3 k-points, spin-polarised): 53 to 59 s each on 32 vCPUs (AMD EPYC).", "HSE06 single point with band energies, 2 runs (18 atoms, 36 k-points, bands at 3 k-points, spin-polarised): 30 to 33 s each on 16 vCPUs (AMD EPYC).", "PBEsol+U single point, 8 runs (18 atoms, spin-polarised): from 8 s (18 k-points) to 18 s (6 k-points, cell with vacuum) on 4 vCPUs (AMD EPYC), summing to 92 s.", "PBEsol+U search for the lowest filling of the orbitals, 2 runs (18 atoms, spin-polarised, light settings): 26 s (18 k-points) and 46 s (6 k-points, cell with vacuum) on 4 vCPUs (AMD EPYC).", "Together these used 2.9 vCPU-hours."]}}